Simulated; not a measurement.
{"fragment": "CHCHCHCC", "formula": "C5H3", "face": "Mo(111)", "about": "Part of a network of reactions for the thermal atomic layer deposition of Mo on itself. The slab was cut from the crystal at rev-vdW-DF2's lattice (a = 3.149 Å), and is 9.7 Å thick, with its lowest 50% of atoms held. In rev-vdW-DF2 its surface energy is 8% above that of the lowest face that was tried, (110). In rev-vdW-DF2's tests of this slab with Cl, CO and an adatom, a finer k-mesh than the energies' moved an energy of adsorption by up to 0.03 eV (1.5%), a wider cell (where the site was the same) by 0.010 eV (0.6%), and more held layers by 0.06 eV (3.7%), where the percentages are of those energies' mean size.", "method": "Plane-wave PAW DFT. rev-vdW-DF2 made the structures and vibrations, from starts that learned potentials proposed, and r²SCAN+rVV10, optB88-vdW and RPBE are single points on those structures. optB88-vdW is close kin to rev-vdW-DF2, so their agreement shows little, and RPBE has no dispersion, so it binds large fragments too weakly. A star marks what is adsorbed. Each fragment is alone in its cell on a clean face, where a film that grows is crowded and rough. Energies are electronic, with no zero-point energy unless they say so. The slab is Mo84, with its lowest 42 atoms held, in a cell of 1.20 nm² by 25 Å, with a dipole correction. Its k-mesh is 2×2 shifted for structures and 3×3 shifted for energies, which are extrapolated from a Gaussian smearing of 0.2 eV. Each energy had a search for lower electronic states. rev-vdW-DF2's also tested for a magnet, and the other methods have spin only where it found one. Free molecules and solids were relaxed in rev-vdW-DF2 too, in cells and meshes of their own, and each method has one cutoff for them and the slab. Atoms count as bonded within 1.22 times the sum of their covalent radii plus 0.1 Å, and hollows of different stacking aren't told apart. Wavenumbers are with the slab held still, so by the reduced mass the stretch of a bond to one of its atoms is too low, by up to about half where that atom is much the lighter.", "search": "The learned potential PET-MAD relaxed 112 starts, which were made by docking it at random sites. It then tried 96 changes to the lowest. Another learned potential relaxed 144 more starts. DFT relaxed 2 of the proposed structures.", "known_errors": ["Against 9 binding energies of H, O and small molecules on Ru, Rh and Ir, derived from measurements, the mean absolute error was 0.33 eV (29% of the mean size) in rev-vdW-DF2, 0.49 (43%) in r²SCAN+rVV10, 0.33 (29%) in optB88-vdW and 0.29 (25%) in RPBE. In rev-vdW-DF2, all of them were too strong. RPBE's error is mostly that of NH₃ and two alkanes, which it binds too weakly or not at all. In rev-vdW-DF2, 7 differences between them of over 0.2 eV (0.61 on average) were 25% off, and 100% had the right sign. So rev-vdW-DF2 missed our pass mark (0.2 eV and 25%, with differences under 50% off and 85% right in sign). Trends between faces are barely tested. No measured case had a halogen, a precursor or a large ligand, or was on Mo or a compound.", "A random 75 early fragments were searched again, about three times as hard and from another seed. In rev-vdW-DF2 that found a state over 0.1 eV lower (3% of a mean formation energy) in 6 of them, by at most 0.8 eV. The larger ones among them had had about 50 to 65 starts on PET-MAD, where later ones have 112."], "first_starts_that_became_something_else_on_PET-MAD": {"CHCCHCC* + H*": 6, "cyclo[CCCHCHCH]*": 2, "CCHCHCC* + H*": 1, "cyclo[C(C)CHCHCH]*": 1, "others": 2}, "formation_energy_eV": {"reaction": "5 CH4(g) → CHCHCHCC* + 8.5 H2(g)", "rev-vdW-DF2": 3.68, "r²SCAN+rVV10": 4.22, "optB88-vdW": 3.86, "RPBE": 5.48, "range": "1.80 eV, 42% of their mean size (0.54 eV without RPBE)", "signs": "agree"}, "in_rev-vdW-DF2": {"bonded": "C to 4 Mo (×2); C to 1 Mo (×2); C to 3 Mo", "bonds_to_the_slab_Å": {"C1–Mo(s)": [2.12, 2.2, 2.21, 2.24], "C2–Mo(s)": [2.25, 2.35, 2.42, 2.57], "C3–Mo(s)": [2.34], "C5–Mo(s)": [2.36], "C7–Mo(s)": [2.17, 2.43, 2.43]}, "own_bonds_Å": {"C1–C2": 1.44, "C2–C3": 1.45, "C3–H4": 1.09, "C3–C5": 1.42, "C5–H6": 1.09, "C5–C7": 1.42, "C7–H8": 1.12}, "bader_charge_e": -2.2, "bader_charges_e": {"C1": -0.91, "C2": -0.5, "C3": -0.15, "H4": 0.04, "C5": -0.12, "H6": 0.04, "C7": -0.58, "H8": -0.02}, "work_function_eV": {"clean": 4.27, "with_it": 4.13}, "d_band_centre_of_the_bonded_atoms_when_clean_eV": -0.15, "largest_move_of_a_slab_atom_Å": 0.15, "wavenumbers_cm-1": "192 218 269 309 341 374 411 434 465 546 690 720 760 869 940 1040 1109 1188 1226 1345 1383 2711 3039 3067", "poses_and_their_eV_above_it_on_the_structures_mesh": [["C to 4 Mo (×2); C to 1 Mo (×2); C to 3 Mo", 0.0], ["C to 4 Mo (×2); C to 1 Mo; C to 2 Mo", 0.01]], "structure_Å": "C1 0.00 0.00 0.46; C2 1.04 -0.93 0.79; C3 1.97 -0.78 1.89; H4 1.86 0.04 2.60; C5 2.91 -1.82 2.10; H6 3.57 -1.79 2.98; C7 3.03 -2.85 1.12; H8 3.87 -3.56 1.35; Mo(s) 0.98 -0.17 -1.50; Mo(s) -1.74 0.33 -0.70; Mo(s) 0.10 2.17 0.03; Mo(s) -0.75 -2.07 0.04; Mo(s) 1.76 -2.66 -0.62; Mo(s) 3.51 -0.68 0.12; Mo(s) 2.65 -5.00 0.06"}, "run_times": ["a search for a fragment's poses with the learned potential PET-MAD (92 atoms): 957 s on 16 vCPUs (Intel Xeon).", "relaxations with a learned potential, and not DFT (92 atoms): 23 s on one shared H100.", "rev-vdW-DF2 relaxation of a slab, 3 runs (84 to 92 atoms): 71 to 279 s each on 16 vCPUs (AMD EPYC, Intel Xeon).", "rev-vdW-DF2 single point on a slab, with a search for lower electronic states, 4 runs (84 to 92 atoms): 55 to 929 s each on 16 vCPUs (AMD EPYC, Intel Xeon).", "r²SCAN+rVV10 single point on a slab, with a search for lower electronic states, 2 runs (84 to 92 atoms): 183 to 377 s each on 16 vCPUs (AMD EPYC).", "optB88-vdW single point on a slab, with a search for lower electronic states, 2 runs (84 to 92 atoms): 81 to 353 s each on 16 vCPUs (Intel Xeon).", "RPBE single point on a slab, with a search for lower electronic states, 2 runs (84 to 92 atoms): 119 to 168 s each on 16 vCPUs (AMD EPYC, Intel Xeon).", "rev-vdW-DF2 force constants of an adsorbate by finite differences in the DFT code, 2 runs (92 atoms): 458 to 576 s each on 16 vCPUs (AMD EPYC, Intel Xeon)."]}